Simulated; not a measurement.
{"formula": "ZnAs2", "space_group": "I4_122", "property": "spin–orbit splittings at the band edges", "method": {"name": "r²SCAN with spin–orbit coupling", "program": "dft", "known_error": "In our tests on 11 semiconductors with no atom heavier than tellurium, r²SCAN's split-off energies were typically 5% under the measured ones (in Carrier and Wei, arXiv:cond-mat/0403409), while its gaps are usually too narrow, and its spin splittings have had only one test against measurement (Sakano et al., arXiv:1205.3005)."}, "notes": ["The bands, and so the gap, were made self-consistent with spin–orbit coupling, with no atom moved.", "Coordinates of k are in the reciprocal axes of the conventional cell."], "values": {"r²SCAN_gap_without_the_coupling_eV": 0.71, "r²SCAN_gap_with_the_coupling_eV": 0.7, "valence_top_at": "zone-boundary point k = (1, 0, 0)", "conduction_bottom_at": "Γ", "valence_spin_splitting_meV": 0, "valence_spin_splitting_coefficient_α_eV_Å": "under 0.05", "conduction_spin_splitting_meV": 0, "conduction_spin_splitting_coefficient_α_eV_Å": 0.1}, "measured": ["Measured on ZnAs2 (P21/c): band gap 0.9 eV (298 K).", "Measured on ZnAs2 (P21/c): band gap 0.98 eV (300 K, exciton line in transmission plus binding energy).", "Measured on ZnAs2 (P21/c): band gap 0.92 eV."], "structure": {"cell": {"a": 7.655, "c": 4.396}, "sites": [["Zn", "4a", 0, 0, 0], ["As", "8f", 0.4504, 0.25, 0.125]], "relaxed_in": "r²SCAN", "starting_structure": "a calculated one from the Alexandria database"}, "ground_state": {"method": "r²SCAN", "program": "dft", "energy_above_hull_meV_per_atom": 82, "magnetic_order": "none"}, "notes_on_the_results": {"notes": ["Without the coupling, neither edge is a threefold level that lies clear of the other bands, so no split-off energy is given.", "Spins at the valence edge: the band's two branches lie within 1 meV of each other. Near the zone-boundary point k = (1, 0, 0) they have no splitting that is linear in k, or one with a coefficient under 0.05 eV Å. The fit gives about 0.045, which is too small to be resolved here.", "Spins at the conduction edge: the band's two branches lie within 1 meV of each other. Near Γ they part by 2αk, with a linear coefficient α of 0.10 eV Å along [0 0 1] and under 0.05 across it. The spins point towards the point or away from it, in a radial pattern, one way where k lies along [0 0 1] and the other way where it lies across that. Their component along any one axis makes up at most 68% of their squared length, with each direction of k weighted by its splitting squared. Rashba's pattern makes up 0% of the spins' squared length, with the same weights.", "The remaining notes are on the crystal's structure and ground state.", "The crystal lies 82 meV per atom above another structure of this formula, a measured one (COD 2106677) in space group P2_1/c.", "At its size, the gap in r²SCAN is typically 20 to 40% too narrow, by our tests, and can be under half the real one."]}, "run_times": {"this_property": ["r²SCAN+SOC single point with band energies (6 atoms, 108 k-points, with a search for the band edges over many further k-points): 13 s on 16 vCPUs (AMD EPYC)."]}}